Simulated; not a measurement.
{"formula": "CaRhIrO6", "space_group": "P-31c", "property": "magnetic ground state among collinear orders", "method": {"name": "r²SCAN", "program": "dft", "known_error": "On insulators without a U in our tests, it told rightly whether a magnet has a net moment or is an antiferromagnet in 124 of 135, missed measured ordered moments by 0.4 μB on average, and gave an order to 9 of 22 that really have none. Its competing phases and elements may have used any of our builds. Put on one zero, their energies agreed within 0.13 meV per atom in nine of ten, but about one magnetic run in fifty ended in another state."}, "notes": ["The moments are spins alone, and a site's is that within a sphere whose radius is about 0.4 of its atom's shortest bond. That holds only a third to three quarters of a 4d or 5d ion's spin.", "The values with spin–orbit coupling rest on a further run, with no atom moved and the spins started along c. All the others leave it out.", "The magnetic orders were compared without spin–orbit coupling, which is strong on Rh and Ir, and can change which is lowest."], "caution": "Some of these results are doubtful; see the notes after them.", "structure": {"cell": {"a": 5.173, "c": 9.9}, "sites": [["Ca", "2b", 0, 0, 0], ["Rh", "2c", "1/3", "2/3", 0.25], ["Ir", "2d", "2/3", "1/3", 0.25], ["O", "12i", 0.0049, 0.3684, 0.644]], "relaxed_in": "r²SCAN", "starting_structure": "a calculated one from the Alexandria database"}, "values": {"magnetic_order": "antiferromagnetic", "kind_of_order_is_decided_in_this_method": false, "net_moment_μB_per_formula_unit": 0.0, "site_moments_μB": {"Rh": [0.58, -0.58], "Ir": [0.86, -0.86], "O": [0.27, -0.27, 0.24, -0.24, 0.03, -0.03]}, "with_spin_orbit": {"sizes_of_spin_moments_μB": {"Rh": 0.56, "Ir": 0.78, "O": {"from": 0.02, "to": 0.26}}}, "without_it_on_the_same_k_points": {"sizes_of_spin_moments_μB": {"Rh": 0.58, "Ir": 0.86, "O": {"from": 0.03, "to": 0.27}}}, "list_of_orders": [{"order": "the ground state's order (spins opposed in 1/3 of the Ir–Rh pairs at 2.99 Å, all at 4.95 Å and 2/3 of the Ir–Ir pairs at 5.17 Å)", "energy_meV_per_magnetic_atom": -41}, {"order": "spins opposed in 1/3 of the Ir–Rh pairs at 2.99 Å, half at 4.95 Å and 2/3 of the Ir–Ir pairs at 5.17 Å", "energy_meV_per_magnetic_atom": -39}, {"order": "spins opposed in 1/3 of the Ir–Rh pairs at 2.99 Å, none at 4.95 Å and 2/3 of the Ir–Ir pairs at 5.17 Å", "energy_meV_per_magnetic_atom": -37}, {"order": "parallel spins", "energy_meV_per_magnetic_atom": 0}]}, "ground_state": {"method": "r²SCAN", "program": "dft", "energy_above_hull_meV_per_atom": 38}, "notes_on_the_results": {"notes": ["By their coarse meshes of k-points, the list's energies can be several meV off.", "The magnetic order is undecided, since the states that were compared may fill their orbitals differently. The values are for the one that ends lowest. Spins are opposed in 1/3 of the Ir–Rh pairs at 2.99 Å. The spins form (102) layers 1.1 to 2.2 Å apart, two up and two down.", "This is the lowest state found from 28 collinear starts. The list's distances and energies, per Rh or Ir atom, are from rougher runs with fewer k-points, on one structure close to the final one. With the two compared states relaxed and with the full k-points, this state lies 42 meV per Rh or Ir atom below parallel spins. The list leaves out further states, from −1.5 up.", "The starting structure's symmetry leaves electrons in a partly filled degenerate level, which this order's lower symmetry splits. Parallel spins weren't found with it split alike, so the difference between the two isn't a coupling of spins alone.", "In its magnetic order, a distortion strains the crystal by up to 1.1% and shifts atoms by up to 0.02 Å, which is averaged out in the structure that is given. Before that averaging, Rh has 6 O (2 at 1.95, 2 at 1.97 and 2 at 1.99 Å); Ir has 6 O (2 at 1.92, 2 at 1.94 and 2 at 1.95 Å).", "The ground state's band edges weren't searched for again with spin–orbit coupling, so its gap with that may be too wide.", "Without a U, the gap in r²SCAN of a compound with moments on an open d shell can be several times too narrow."]}}